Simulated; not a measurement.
{"formula": "Sr3LaMn2W2O12", "space_group": "P1", "property": "a calculation that gave no result", "of": {"calculation": "a search for hops in a learned potential", "settings": {"ion": "O", "by": "interstitial"}}, "method": {"name": "a search for hops in a learned potential, for the crystal as relaxed in r²SCAN+U (U = 1.7 eV on Mn and 3 eV on W)", "program": "UPET 0.3.1, and the DFT code"}, "notes": ["The remaining notes are on the crystal's structure and ground state.", "The gap in r²SCAN+U may be too narrow, but a U on Mo or W can also open a gap in a crystal that is really a metal.", "The magnetic orders were compared without spin–orbit coupling, which is strong on W, and can change which is lowest.", "r²SCAN+U can choose the wrong magnetic order, or give one to a crystal that really has none."], "caution": "The crystal's structure or ground state is in some doubt; see the notes after the results.", "structure": {"cell": {"a": 5.673, "b": 5.705, "c": 8.063, "alpha": 90.16, "beta": 89.86, "gamma": 90.68}, "sites": [["Sr", "1a", 0, 0, 0], ["Sr", "1a", 0.0194, 0.0764, 0.4974], ["Sr", "1a", 0.5084, 0.5668, 0.4946], ["La", "1a", 0.5083, 0.5009, 0.006], ["Mn", "1a", 0.0082, 0.5382, 0.7461], ["Mn", "1a", 0.5085, 0.0341, 0.2504], ["W", "1a", 0.0109, 0.5376, 0.2497], ["W", "1a", 0.5071, 0.0374, 0.7474], ["O", "1a", 0.0924, 0.5533, 0.0033], ["O", "1a", 0.2006, 0.8121, 0.2829], ["O", "1a", 0.2348, 0.8446, 0.7152], ["O", "1a", 0.2915, 0.3341, 0.2784], ["O", "1a", 0.3196, 0.3123, 0.7162], ["O", "1a", 0.4392, 0.0584, 0.9839], ["O", "1a", 0.5809, 0.0219, 0.5167], ["O", "1a", 0.6951, 0.7625, 0.7918], ["O", "1a", 0.7208, 0.7372, 0.2055], ["O", "1a", 0.7765, 0.2385, 0.7888], ["O", "1a", 0.8055, 0.2738, 0.204], ["O", "1a", 0.9426, 0.5202, 0.4909]], "relaxed_in": "r²SCAN+U (U = 1.7 eV on Mn and 3 eV on W)", "starting_structure": "a calculated one from the Materials Project"}, "ground_state": {"method": "r²SCAN+U", "program": "dft", "energy_above_hull_meV_per_atom": 12, "magnetic_order": "antiferromagnetic"}, "notes_on_the_results": {"notes": ["It stopped with an error.", "The remaining notes are on the crystal's structure and ground state.", "The lowest calculated mixture of competing phases rests on the fitted energy of W, with which that metal's compounds are usually off by 0.1 eV for each of its atoms, and seldom by over 0.3. Alloys and other metal-rich compounds of W are left out in r²SCAN+U, and one of them might lower the mixture."]}}